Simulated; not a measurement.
{"formula": "C3H6ClNO", "space_group": "P2_1/c", "property": "spin–orbit splittings at the band edges", "method": {"name": "r²SCAN with spin–orbit coupling", "program": "dft", "known_error": "In our tests on 11 semiconductors with no atom heavier than tellurium, r²SCAN's split-off energies were typically 5% under the measured ones (in Carrier and Wei, arXiv:cond-mat/0403409), while its gaps are usually too narrow, and its spin splittings have had only one test against measurement (Sakano et al., arXiv:1205.3005)."}, "notes": ["The bands, and so the gap, were made self-consistent with spin–orbit coupling, with no atom moved.", "The crystal has an inversion, which with time reversal keeps every level twofold, so no band's spins are split.", "Coordinates of k are in the reciprocal axes of the conventional cell.", "The remaining notes are on the crystal's structure and ground state.", "In a crystal of molecules, the gap in r²SCAN+rVV10 was typically 35 to 45% narrower than by G₀W₀ in our tests."], "caution": "The crystal's structure or ground state is in some doubt; see the notes after the results.", "values": {"r²SCAN_gap_without_the_coupling_eV": 5.26, "r²SCAN_gap_with_the_coupling_eV": 5.26, "valence_top_at": "zone-boundary point k = (0.5, 0.5, −0.5)", "conduction_bottom_at": "zone-boundary point k = (0.5, 0, 0)", "valence_spin_splitting_meV": 0, "valence_spin_splitting_coefficient_α_eV_Å": 0, "conduction_spin_splitting_meV": 0, "conduction_spin_splitting_coefficient_α_eV_Å": 0}, "structure": {"cell": {"a": 6.554, "b": 8.093, "c": 9.057, "beta": 102.72}, "sites": [["C", "4e", 0.0297, 0.1316, 0.3016], ["C", "4e", 0.2402, 0.1156, 0.4091], ["C", "4e", 0.3495, 0.2196, 0.9409], ["H", "4e", 0.0491, 0.5134, 0.2232], ["H", "4e", 0.0406, 0.1916, 0.1962], ["H", "4e", 0.2266, 0.0548, 0.5141], ["H", "4e", 0.337, 0.0356, 0.3542], ["H", "4e", 0.4141, 0.2632, 0.1686], ["H", "4e", 0.4875, 0.5763, 0.3874], ["O", "4e", 0.3595, 0.1238, 0.8344], ["N", "4e", 0.4336, 0.1852, 0.0843], ["Cl", "4e", 0.1437, 0.7404, 0.6162]], "relaxed_in": "r²SCAN+rVV10", "starting_structure": "a measured one from the Crystallography Open Database"}, "ground_state": {"method": "r²SCAN+rVV10", "program": "dft", "energy_above_hull_meV_per_atom": 199, "magnetic_order": "none"}, "notes_on_the_results": {"notes": ["Without the coupling, neither edge is a threefold level that lies clear of the other bands, so no split-off energy is given.", "The remaining notes are on the crystal's structure and ground state.", "Its volume ends 7% smaller than in the measured structure from which it began. The calculation leaves out thermal and zero-point expansion.", "Learned potentials relaxed some other structures of this formula and put them higher, and DFT didn't calculate them, so one may still be lower."]}, "run_times": {"this_property": ["r²SCAN single point, 2 runs (48 atoms): 6 s (24 k-points) and 10 s (90 k-points) on 16 vCPUs (AMD EPYC).", "r²SCAN single point with band energies, 2 runs (48 atoms, 24 k-points): 10 s (bands at 49 k-points) and 11 s (bands at 71 k-points) on 16 vCPUs (AMD EPYC).", "r²SCAN+SOC single point with band energies (48 atoms, 24 k-points, with a search for the band edges over many further k-points): 16 s on 16 vCPUs (AMD EPYC).", "Together these used 14 vCPU-minutes."]}}